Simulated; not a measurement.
{"formula": "Ge2OF4", "space_group": "Cc", "property": "effective masses", "method": {"name": "r²SCAN+rVV10 without spin–orbit coupling or phonons, as the bare bands' conductivity masses, averaged over each edge's carriers at 300 K", "program": "The DFT code and BoltzTraP2 26.3.1", "known_error": "We have no test on bands as narrow as its holes', whose masses depend strongly on the functional, and whose real carriers often hop as small polarons, while in our tests the electrons' masses of 12 semiconductors were 8% off HSE06's."}, "notes": ["A carrier's mass is the harmonic mean over directions.", "The distance to the next band is the least at one k-point, among the states within 0.1 eV of the edge.", "Values are capped at 50 mₑ. A heavier mass is only rough, and the interpolation's noise can make it far too light.", "Coordinates of k are in the reciprocal axes of the conventional cell.", "The remaining notes are on the crystal's structure and ground state.", "The gap of a halide in r²SCAN+rVV10 is typically 25 to 35% too narrow, by our tests."], "caution": "The crystal's structure or ground state is in some doubt; see the notes after the results.", "structure": {"cell": {"a": 5.458, "b": 18.703, "c": 5.25, "beta": 121.46}, "sites": [["Ge", "4a", 0, 0.0539, 0], ["Ge", "4a", 0.0361, 0.335, 0.6985], ["O", "4a", 0.249, 0.1264, 0.1844], ["F", "4a", 0.0463, 0.3283, 0.3803], ["F", "4a", 0.1176, 0.253, 0.8659], ["F", "4a", 0.2304, 0.0105, 0.8584], ["F", "4a", 0.3431, 0.3844, 0.9287]], "relaxed_in": "r²SCAN+rVV10", "starting_structure": "a calculated one from the Alexandria database"}, "values": {"electron_mass_mₑ": 1.9, "electron_masses_by_direction_mₑ": {"at 15° from the normal to the bc plane": 1.1, "along b": 2.6, "at 15° from c": 2.9}, "electron_density_of_states_mass_mₑ": 2.1, "effective_density_of_conduction_states_at_300_K_per_cm3": 7.7e+19, "conduction_bottom_at": "zone-boundary point k = (0, 1, 0)", "distance_to_the_next_conduction_band_eV": 0.76, "hole_mass_mₑ": 6.9, "hole_masses_by_direction_mₑ": {"at 5° from [10−1]": 4.0, "at 7° from [101]": 6.0, "along b": "over 50"}, "hole_density_of_states_mass_mₑ": 7.3, "effective_density_of_valence_states_at_300_K_per_cm3": 5e+20, "valence_top_at": "zone-boundary point k = (0.5, 0.5, 0)", "distance_to_the_next_valence_band_eV": 0.16}, "ground_state": {"method": "r²SCAN+rVV10", "program": "dft", "energy_above_hull_meV_per_atom": 121, "magnetic_order": "none"}, "notes_on_the_results": {"notes": ["Holes, whose edge lies at the zone-boundary point k = (0.5, 0.5, 0): 3.95 mₑ at 5° from [10−1], 5.97 at 7° from [101] and 74 along b, with a harmonic mean of 6.90. Their density-of-states mass, with all bands and valleys, is 7.34 mₑ. At the edge's own wavevector, the next band lies 0.35 eV lower. Among the states within 0.1 eV of the edge, that vertical distance falls to about 0.16 eV.", "The remaining notes are on the crystal's structure and ground state.", "The crystal's relaxation moved far from the starting structure."]}, "run_times": {"this_property": ["r²SCAN+rVV10 single point with band energies, 5 runs (14 atoms, 48 k-points): from 12 s (bands at 84 k-points) to 30 s (bands at 297 k-points) on 16 vCPUs (AMD EPYC), summing to 1.7 min.", "r²SCAN+rVV10 single point with band energies (14 atoms, 48 k-points, bands at 1 k-point): 14 s on 4 vCPUs (AMD EPYC).", "BoltzTraP2, band interpolation and Boltzmann transport (14 atoms, 3 bands, 607 irreducible k-points): 6 s on 4 vCPUs (AMD EPYC).", "Together these used 29 vCPU-minutes."]}}